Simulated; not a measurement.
{"formula": "GeSiSe3", "space_group": "P-31m", "property": "lattice thermal conductivity", "of": {"temperature_K": 300}, "method": {"name": "the phonons' Boltzmann equation with three-phonon, four-phonon and isotope scattering but none by electrons, and wave-like tunnelling between branches, on forces from r²SCAN+rVV10", "program": "The DFT code, phono3py 4.13 and FourPhonon 1.3, with our own scripts for the force constants", "known_error": "In our test on six metals, against the lattice's part in published calculations that have the electrons' scattering, three came within 15% and three were about 2 to 4 times too high, and four carbides and nitrides that we checked for their high values were 4 to 9 times too high."}, "notes": ["The crystal is taken as perfectly ordered, and any mixing of its elements on one kind of site, as in a solid solution, would usually lower the conductivity, and greatly if their masses differ widely.", "The conductivity is a mean over directions, for the perfect lattice as it is at 0 K, whether or not that survives to this temperature.", "The force constants were fitted to the forces in 96 randomly displaced supercells, without the long-range forces of Born charges, which need a gap.", "Across weak bonds the value is the least sure: in three layered crystals, other random supercells moved it by 11 to 24%, and the ratio of the best direction to the worst by up to 37%.", "The strongest bonds set the cubic forces' share, which says little of a loosely held atom.", "The carriers' medians are weighted by the heat that each mode carries, and that of the free path needn't be the product of the other two. These medians follow whichever modes still carry the heat, so more scattering can raise them.", "The carriers' speed along a direction is only its part that way, and the figures that name no direction are of the mean.", "Branches are counted from the lowest at each wavevector.", "The phonons' mesh has 1,089 wavevectors, and a listed mode's share of the heat is that of all its equivalent wavevectors together. The modes nearest Γ also stand for the longer waves that the mesh misses, so their shares, and those of the lowest frequencies, depend on the mesh.", "Tunnelling between branches is in the conductivity, and is left out of the shares of the heat and of the medians.", "The heat capacity and the diffusivity too are the vibrations' alone.", "The supercells' electrons are smeared by 0.2 eV, which weakens any anomaly that comes from the Fermi surface.", "Wavevectors q are in the reciprocal axes of the conventional cell."], "caution": "Some of these results are doubtful; see the notes after them.", "values": {"conductivity_W_per_m_K": 2.7, "conductivity_by_axis_W_per_m_K": {"a": 3.5, "b": 3.5, "c": 1.1}, "isotopically_pure_conductivity_W_per_m_K": 2.7, "conductivity_in_100_nm_grains_W_per_m_K": 1.9, "conductivity_by_axis_within_one_100_nm_grain_W_per_m_K": {"a": 2.5, "b": 2.5, "c": 0.61}, "frequency_below_which_heat_is_carried_in_100_nm_grains_cm-1": {"50%": 43, "90%": 96}, "percent_of_heat_by_the_lowest_three_branches_in_100_nm_grains": 73, "lattice_thermal_diffusivity_mm2_per_s": 1.6, "isochoric_heat_capacity_MJ_per_m3_K": 1.64, "heat_carriers": {"median_free_path_nm": 34, "median_speed_km_per_s": 2.2, "median_lifetime_ps": 15, "percent_of_heat_capacity_that_carries_half_the_heat": 1.2}, "heat_carriers_along_the_best_direction": {"median_speed_km_per_s": 1.9, "median_lifetime_ps": 12, "percent_of_heat_capacity_that_carries_half_the_heat": 0.76}, "heat_carriers_along_the_worst_direction": {"median_speed_km_per_s": 1.5, "median_lifetime_ps": 29, "percent_of_heat_capacity_that_carries_half_the_heat": 0.17}, "frequency_below_which_heat_is_carried_cm-1": {"50%": 34, "90%": 81}, "percent_of_heat_by_frequency_cm-1": {"0 to 20": 17, "20 to 40": 40, "40 to 60": 22, "60 to 80": 11, "80 to 100": 5, "100 to 120": 3, "over 120": 3}, "percent_of_heat_by_branch": {"1": 27, "2": 28, "3": 25, "4": 8, "5": 2, "6": 2, "7 to 30": 8}, "modes_that_carry_the_most_heat": [{"branch": 3, "at": "q = (1/11, 0, 1/9)", "equivalent_wavevectors": 12, "frequency_cm-1": 27, "speed_km_per_s": 4.1, "lifetime_ps": 30, "percent_of_heat": 6.3}, {"branch": 3, "at": "q = (1/11, 0, 0)", "equivalent_wavevectors": 6, "frequency_cm-1": 25, "speed_km_per_s": 4.5, "lifetime_ps": 34, "percent_of_heat": 4.7}, {"branch": 1, "at": "q = (1/11, 0, 1/9)", "equivalent_wavevectors": 12, "frequency_cm-1": 16, "speed_km_per_s": 2.1, "lifetime_ps": 61, "percent_of_heat": 3.3}, {"branch": 2, "at": "q = (1/11, 0, 1/9)", "equivalent_wavevectors": 12, "frequency_cm-1": 17, "speed_km_per_s": 2.1, "lifetime_ps": 59, "percent_of_heat": 3.1}, {"branch": 2, "at": "q = (1/11, 0, 0)", "equivalent_wavevectors": 6, "frequency_cm-1": 15, "speed_km_per_s": 2.6, "lifetime_ps": 63, "percent_of_heat": 3.0}, {"branch": 3, "at": "q = (0, 0, 1/9)", "equivalent_wavevectors": 2, "frequency_cm-1": 16, "speed_km_per_s": 2.8, "lifetime_ps": 96, "percent_of_heat": 1.9}, {"branch": 2, "at": "q = (1/11, 0, 1/3)", "equivalent_wavevectors": 12, "frequency_cm-1": 30, "speed_km_per_s": 3.1, "lifetime_ps": 21, "percent_of_heat": 1.9}, {"branch": 2, "at": "q = (1/11, 0, 2/9)", "equivalent_wavevectors": 12, "frequency_cm-1": 26, "speed_km_per_s": 2.4, "lifetime_ps": 32, "percent_of_heat": 1.8}], "heat_capacity_weighted_anharmonic_linewidth_percent_of_frequency": 2.7, "cubic_forces_at_classical_thermal_displacements_percent_of_harmonic": 18, "four_phonon_percent_of_heat_carrying_phonons_scattering": 8, "tunnelling_percent_of_conductivity": 6}, "structure": {"cell": {"a": 6.365, "c": 6.653}, "sites": [["Ge", "2c", "1/3", "2/3", 0], ["Si", "2e", 0, 0, 0.1716], ["Se", "6k", 0.3441, 0, 0.2636]], "relaxed_in": "r²SCAN+rVV10", "starting_structure": "a calculated one from the Alexandria database"}, "ground_state": {"method": "r²SCAN+rVV10", "program": "dft", "energy_above_hull_meV_per_atom": 86, "magnetic_order": "none"}, "notes_on_the_results": {"notes": ["Its phonons live so long that scattering by electrons, which is left out, may well dominate. So the conductivity may be several times too high, and fall too fast with temperature.", "In r²SCAN+rVV10 the crystal has no gap, or one of under 0.1 eV. Heat that electrons carry, which is most of a good metal's, is left out, and so is their scattering of phonons. In our test, InAs, InSb and black phosphorus, whose calculated gaps are under 0.1 eV, came within 13% of their measured conductivities. Cu, TiC and θ-TaN came within 15% of the lattice's part in published calculations that have that scattering, but W was 4 times as high. Al was about 2 to 3.5 times as high as published even without it. TiN, HfN, TaC and NbC, which were checked for their high values, were 4 to 9 times as high as published lattice parts.", "The conductivity would be 9% higher without four-phonon scattering, and 3% lower in the relaxation-time approximation.", "Our own correction for the longest sound waves, which phono3py's mesh samples poorly, gives 10% of the conductivity.", "The grains' walls are taken to scatter every phonon. The conductivity in grains includes 0.16 W/(m K) of tunnelling, which was calculated again with the walls' scattering added to the modes' widths. The values by axis within one grain include tunnelling.", "Tunnelling isn't calculated again for the mean values without four-phonon scattering and with one isotope of each element, but is held at 0.16 W/(m K).", "By the fitted force constants, the lowest optical mode at Γ is 57 cm⁻¹, moving the atoms mostly along c, with 84% of its kinetic energy on Ge and 16% on Se; and the lowest mode of the waves that double the cell, at A, is 21 cm⁻¹, moving the atoms mostly perpendicular to c, with 68% of its kinetic energy on Se and 24% on Ge. Under 40 cm⁻¹ the fit can be off by tens of cm⁻¹, and can hide a weak instability. A mode can be low because its atoms are heavy, so these shares needn't show which atom is held most loosely.", "A separate calculation of its harmonic spectrum, by frozen waves, found no imaginary mode at its own wavevectors."]}, "run_times": {"this_property": ["Drawing of randomly displaced supercells: 1 s on 4 vCPUs (Intel Xeon).", "r²SCAN+rVV10 single point, 100 runs: from 13 s (30 atoms, 24 k-points) to 63 s (50 atoms, 48 k-points) on 16 vCPUs (AMD EPYC), summing to 48 min.", "phono3py and FourPhonon, phonon Boltzmann transport with three-phonon scattering and randomly sampled four-phonon processes, after a fit of force constants to given forces (10 atoms, 1,089 three-phonon q-points): 5.4 min on 16 vCPUs (Intel Xeon).", "Together these used 14 vCPU-hours."]}}